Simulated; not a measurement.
{"material": "Pnma ZrGe(001) on Pnma GeSe(100)", "family": "metals on semiconductors and insulators", "design": {"substrate": "GeSe", "film": "ZrGe", "fit": 1}, "method": "One abrupt interface between two stoichiometric slabs in vacuum, at 0 K, with the film strained to the substrate. Indices are on the axes of each space group's standard setting. Each crystal was relaxed beforehand in r²SCAN+rVV10 in VASP. The learned potential PET-MAD ranked its faces and endings, and with D3 chose the arrangement, and but for magnetic metals and some other magnets set the film's thinning and inner displacements and each slab's far face, which DFT holds as they are. r²SCAN+rVV10 in our DFT code (PAW, 480 eV, dipole correction) relaxed up to 6 Å on each side of the interface, and the same atoms of each slab alone, for up to three pairs of endings. The values are those of the pair with the highest work of separation less the cost of its two cuts, which is the potential's less what the bare slabs gain in DFT. Band edges are those of the unstrained bulk crystals in HSE06, plus any spin–orbit shift from r²SCAN in VASP, lined up by the atoms' potentials in each slab's middle, and followed to the interface along any field there.", "check_against_measurements": {"summary": "The barriers were compared with published measurements on 249 pairs, whatever face was measured and with a pair's two barriers related by its measured gap, and were 0.45 eV off for electrons and 0.53 for holes (root mean square), with the largest misses on wide gaps. Their differences between two substrates under one metal beat predicting none, though for electrons only narrowly without the gaps of over 5 eV, but those between two metals on one substrate didn't: they were 0.44 eV off against 0.38, though 70% of those measured at 0.2 eV or more had the right sign. The works were compared with those of 62 pairs, mostly from liquid drops on ceramics or glass and then raised by 28% (the median by which the solid metals' calculated surface energies exceed their liquids' measured surface tensions), and were 0.76 J/m² too high on average, most of all on nitrides, SiC and diamond, and their differences were worse than predicting none (1.04 against 0.54 J/m²). The dipole is unchecked. Where two metals' barriers were calculated to differ by 0.65 eV or more, the measured difference was typically a third of that, so a ranking of metals is the calculation's, and may not hold in real contacts. The 25 electron barriers that were calculated at 0.6 eV or less, with 1.5 eV or more for holes, were 0.5 eV too low on average. About a fifth of the library was added after this comparison: most of its magnets, ordered alloys and semimetals, every crystal of over 24 atoms, and those with Pr, Nd or a noble gas. Eleven electron barriers with those metals, seven of them Cr's, were then 0.77 eV off, or 0.43 without Cr on BN, which was 2.2 eV too low. Three more were stopped unfinished.", "properties": {"electron barrier": {"bar": "missed, with an error in a change of substrate of 0.63 eV, against a bar of 0.40 and 1.31 for predicting no change", "least_change_taken_as_resolved": "0.65 eV"}, "hole barrier": {"bar": "missed, with an error in a change of substrate of 0.80 eV, against a bar of 0.40 and 1.71 for predicting no change", "least_change_taken_as_resolved": "0.8 eV"}}, "failed": {"a barrier's change between two metals on one substrate": "an error of 0.44 eV, against a bar of 0.40 and 0.38 for predicting no change", "work of separation": "an error in a change of 1.04 J/m², against a bar of 0.45 and 0.54 for predicting no change"}}, "known_limit": "Against measurements of liquid metals on crystals with a gap, this method's works of separation did worse than predicting no change. They are those of ideal, clean faces, and can be many times the measured ones, above all on diamond, SiC and nitrides.", "warnings": ["Nothing tests how far the two crystals would react in time, or whether this interface could be grown. Other faces, endings or oxygen contents can give very different values."], "caution": "Some of these results are doubtful; see the notes after them.", "substrate": {"formula": "GeSe", "space_group": "Pnma", "lattice_lengths_A": [10.904, 3.785, 4.571], "face": "(100)", "cells_in_the_ending": 1, "outer_planes_before_relaxing": "GeSe, GeSe at 2.6 Å", "on_the_relaxed_bare_face": "each element's outermost atom lies at a depth of 0.0 Å for Ge and 0.2 Å for Se", "hse06_gap_eV": 1.33, "r2scan_rvv10_gap_without_spin_orbit_coupling_eV": 1.04, "spin_orbit_coupling_included": true, "bare_ionisation_energy_eV": 4.96, "bare_electron_affinity_eV": 3.63}, "film": {"formula": "ZrGe", "space_group": "Pnma", "lattice_lengths_A": [7.081, 3.903, 5.399], "face": "(001)", "cells_in_the_ending": 1, "outer_planes_before_relaxing": "ZrGe, ZrGe at 1.2 Å, ZrGe at 2.8 Å", "on_the_relaxed_bare_face": "each element's outermost atom lies at a depth of 0.0 Å for Ge and 0.1 Å for Zr", "note": "The lattice lengths are the unstrained crystal's, and the bare levels the strained film's.", "bare_work_function_eV": 3.89}, "fit": "2 cells of ZrGe(001) on 3 of GeSe(100), with [010] along [010], in 51.9 Å² and 100 atoms; the film is strained by −3.0% and −3.2% in the plane and +1.7% along its normal", "values": {"electron_barrier_eV": 0.37, "hole_barrier_eV": 0.97, "work_of_separation_J_per_m2": 1.15, "shortest_distance_across_A": 2.57, "interface_dipole_eV": -0.1}, "standard_errors": {}, "definitions": {"electron_barrier_eV": "The substrate's conduction edge less the Fermi level.", "hole_barrier_eV": "The Fermi level less the substrate's valence edge.", "work_of_separation_J_per_m2": "The energy to part the interface into two relaxed slabs, with the film still strained.", "shortest_distance_across_A": "The shortest distance between an atom of the substrate and one of the film.", "interface_dipole_eV": "How far joining raises the film's levels against the substrate's, from where a common vacuum level puts them."}, "search": ["the learned potential PET-MAD, with D3's dispersion, relaxed 32 placings, and has a work of separation of 1.19 J/m² for this one", "GeSe ends, before relaxing and in one cell of its face, in GeSe, GeSe at 2.6 Å", "ZrGe ends, before relaxing and in one cell of its face, in ZrGe, ZrGe at 1.2 Å, ZrGe at 2.8 Å"], "other_endings": [], "bonding": "shortest distance across 2.57 Å (Ge–Ge, the film's atom first); contacts within 1.17 times their covalent radii and 0.7 Å of both atoms' shortest: Ge–Ge 3.9 per nm² at 2.57 Å, Zr–Ge 7.7 per nm² at 2.73–3.21 Å, Zr–Se 7.7 per nm² at 2.83–2.88 Å", "structure": {"cell_A": [[3.785, 0.0, 0.0], [0.0, 13.713, 0.0], [0.0, 0.0, 53.76]], "symbols": "Ge Se Se Ge Ge Se Se Ge Ge Se Se Ge Ge Se Se Ge Ge Se Se Ge Ge Se Se Ge Ge Se Se Ge Ge Se Se Ge Ge Se Se Ge Ge Se Se Ge Ge Se Se Ge Ge Se Se Ge Ge Se Se Ge Ge Se Se Ge Ge Se Se Ge Zr Ge Ge Zr Zr Ge Ge Zr Zr Ge Ge Zr Zr Ge Ge Zr Zr Ge Ge Zr Zr Ge Ge Zr Zr Ge Ge Zr Zr Ge Ge Zr Zr Ge Ge Zr Zr Ge Ge Zr", "substrate_atoms": 60, "positions_from_the_learned_potential_A": [[2.83, 2.82, 7.21], [0.94, 4.54, 7.42], [2.84, 2.26, 9.68], [0.94, 0.55, 9.9], [2.84, 4.04, 12.73], [0.95, 2.34, 13.0], [2.84, 0.05, 15.22], [0.95, 1.75, 15.49], [2.84, 2.82, 18.18], [0.95, 4.52, 18.45], [2.84, 2.23, 20.68], [0.95, 0.53, 20.94], [2.84, 4.04, 23.63], [0.95, 2.34, 23.9], [2.84, 0.05, 26.13], [0.95, 1.75, 26.4], [2.85, 3.26, 28.67], [0.96, 4.67, 29.43], [2.85, 1.74, 32.03], [0.97, 13.57, 31.99], [2.83, 7.39, 7.21], [0.94, 9.11, 7.42], [2.84, 6.83, 9.68], [0.94, 5.12, 9.9], [2.84, 8.61, 12.73], [0.95, 6.91, 13.0], [2.84, 4.62, 15.22], [0.95, 6.33, 15.49], [2.84, 7.39, 18.18], [0.95, 9.09, 18.45], [2.84, 6.81, 20.68], [0.95, 5.1, 20.94], [2.84, 8.61, 23.63], [0.95, 6.91, 23.9], [2.84, 4.62, 26.13], [0.95, 6.33, 26.4], [2.85, 7.31, 29.67], [0.96, 9.05, 29.4], [2.85, 7.38, 32.27], [0.96, 4.9, 32.92], [2.83, 11.96, 7.21], [0.94, 13.68, 7.42], [2.84, 11.4, 9.68], [0.94, 9.69, 9.9], [2.84, 13.18, 12.73], [0.95, 11.48, 13.0], [2.84, 9.19, 15.22], [0.95, 10.9, 15.49], [2.84, 11.96, 18.18], [0.95, 13.66, 18.45], [2.84, 11.38, 20.68], [0.95, 9.67, 20.94], [2.84, 13.18, 23.63], [0.95, 11.48, 23.9], [2.84, 9.19, 26.13], [0.95, 10.9, 26.4], [2.85, 12.17, 28.9], [0.96, 0.11, 29.44], [2.85, 11.5, 31.42], [0.96, 9.82, 31.73], [0.96, 5.34, 46.46], [2.85, 7.16, 46.55], [2.85, 3.54, 45.86], [0.96, 1.72, 45.26], [2.85, 6.18, 43.89], [0.96, 4.25, 43.83], [0.96, 0.84, 42.66], [2.85, 2.77, 42.55], [0.96, 5.16, 41.16], [2.85, 7.06, 41.03], [2.85, 3.63, 39.94], [0.96, 1.72, 39.82], [2.85, 6.19, 38.45], [0.96, 4.24, 38.36], [0.96, 0.85, 37.1], [2.85, 2.78, 37.01], [0.96, 5.15, 35.86], [2.85, 7.03, 35.55], [2.85, 3.88, 34.41], [0.96, 1.83, 34.17], [0.96, 12.2, 46.46], [2.85, 0.31, 46.55], [2.85, 10.4, 45.86], [0.96, 8.57, 45.26], [2.85, 13.03, 43.89], [0.96, 11.1, 43.83], [0.96, 7.7, 42.66], [2.85, 9.62, 42.55], [0.96, 12.01, 41.16], [2.85, 0.2, 41.03], [2.85, 10.49, 39.94], [0.96, 8.58, 39.82], [2.85, 13.07, 38.37], [0.96, 11.16, 38.27], [0.96, 7.7, 37.21], [2.85, 9.6, 37.1], [0.96, 11.93, 35.61], [2.85, 0.17, 35.36], [2.85, 10.43, 34.41], [0.96, 8.42, 34.08]], "relaxed_positions_A": [[2.83, 2.82, 7.21], [0.94, 4.54, 7.42], [2.84, 2.26, 9.68], [0.94, 0.55, 9.9], [2.84, 4.04, 12.73], [0.95, 2.34, 13.0], [2.84, 0.05, 15.22], [0.95, 1.75, 15.49], [2.84, 2.82, 18.18], [0.95, 4.52, 18.45], [2.84, 2.23, 20.68], [0.95, 0.53, 20.94], [2.84, 4.04, 23.63], [0.95, 2.34, 23.9], [2.84, 0.05, 26.13], [0.95, 1.75, 26.4], [2.84, 3.22, 28.65], [0.95, 4.59, 29.49], [2.85, 1.66, 31.99], [0.97, 13.52, 31.99], [2.83, 7.39, 7.21], [0.94, 9.11, 7.42], [2.84, 6.83, 9.68], [0.94, 5.12, 9.9], [2.84, 8.61, 12.73], [0.95, 6.91, 13.0], [2.84, 4.62, 15.22], [0.95, 6.33, 15.49], [2.84, 7.39, 18.18], [0.95, 9.09, 18.45], [2.84, 6.81, 20.68], [0.95, 5.1, 20.94], [2.84, 8.61, 23.63], [0.95, 6.91, 23.9], [2.84, 4.62, 26.13], [0.95, 6.33, 26.4], [2.85, 7.27, 29.72], [0.95, 8.99, 29.35], [2.85, 7.37, 32.28], [0.95, 4.82, 32.97], [2.83, 11.96, 7.21], [0.94, 13.68, 7.42], [2.84, 11.4, 9.68], [0.94, 9.69, 9.9], [2.84, 13.18, 12.73], [0.95, 11.48, 13.0], [2.84, 9.19, 15.22], [0.95, 10.9, 15.49], [2.84, 11.96, 18.18], [0.95, 13.66, 18.45], [2.84, 11.38, 20.68], [0.95, 9.67, 20.94], [2.84, 13.18, 23.63], [0.95, 11.48, 23.9], [2.84, 9.19, 26.13], [0.95, 10.9, 26.4], [2.85, 12.11, 28.86], [0.95, 0.04, 29.45], [2.85, 11.44, 31.32], [0.96, 9.8, 31.66], [0.95, 5.37, 46.47], [2.85, 7.19, 46.56], [2.85, 3.57, 45.87], [0.96, 1.74, 45.27], [2.85, 6.2, 43.9], [0.95, 4.27, 43.84], [0.96, 0.87, 42.67], [2.85, 2.79, 42.56], [0.95, 5.18, 41.17], [2.85, 7.09, 41.04], [2.85, 3.66, 39.95], [0.96, 1.75, 39.83], [2.85, 6.26, 38.43], [0.96, 4.31, 38.36], [0.96, 0.89, 37.09], [2.85, 2.81, 37.05], [0.96, 5.16, 35.84], [2.85, 7.05, 35.47], [2.85, 3.84, 34.41], [0.95, 1.83, 34.15], [0.95, 12.23, 46.47], [2.85, 0.33, 46.56], [2.85, 10.43, 45.87], [0.96, 8.6, 45.27], [2.85, 13.06, 43.9], [0.95, 11.13, 43.84], [0.96, 7.73, 42.67], [2.85, 9.65, 42.56], [0.95, 12.04, 41.17], [2.85, 0.23, 41.04], [2.85, 10.51, 39.95], [0.96, 8.61, 39.83], [2.85, 13.13, 38.38], [0.96, 11.19, 38.28], [0.96, 7.75, 37.15], [2.85, 9.65, 37.07], [0.96, 11.97, 35.61], [2.85, 0.21, 35.37], [2.85, 10.48, 34.37], [0.96, 8.5, 34.06]], "largest_force_eV_per_A": 0.061}, "notes_on_the_results": {"warnings": ["The calculated cell of GeSe differs in shape from its measured one by over 5%, so the fit and the strains may not be the real crystal's."]}, "run_times": ["structure search with the learned potential PET-MAD and D3 (100 atoms): 198 s on 16 vCPUs (AMD EPYC).", "r²SCAN+rVV10 potentials and edges of a bulk crystal in our DFT code (8 atoms): 7 s on 16 vCPUs (AMD EPYC).", "HSE06 band edges of a bulk crystal in our DFT code (8 atoms): 10 s on 16 vCPUs (AMD EPYC).", "r²SCAN+rVV10 relaxation of a slab in our DFT code, 3 runs (40 to 100 atoms): 97 to 452 s each on 16 vCPUs (AMD EPYC).", "r²SCAN+rVV10 single point of a slab in our DFT code, 3 runs (40 to 100 atoms): 37 to 258 s each on 16 vCPUs (AMD EPYC, Intel Xeon)."]}